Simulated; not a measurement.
{"material": "amorphous Ta₂O₅ on InAs", "family": "amorphous insulators on silicon, germanium and other cubic channels", "design": {"channel": "InAs", "host": "Ta", "guest": null, "share": 0.2, "nitrogen": 0}, "what": "one periodic stack of amorphous Ta₂O₅ and InAs(001), with two interfaces", "formula": "In48Ta42As40O117", "method": "A stack is periodic, with two abrupt interfaces on InAs(001), and has no native oxide, interlayer, hydrogen or fixed charge. Both of the channel's faces end in In. The insulator has just enough extra anions to take the electrons of the faces' cut bonds. The insulator was melted and quenched between the faces by the learned potential PET-MAD, with every mass set to 25 u, under restraints that keep the channel whole, its back bonds free of anions, the anions apart and the film unpolarised. Then r²SCAN relaxed it for up to about eight steps at one k-point, with the channel's inner planes held, and lined up the two sides by the potentials at their atoms. The insulator's edges are medians over 6 cells of the glass alone, which PET-MAD quenched and r²SCAN relaxed. They are from PBE0 with 1/ε∞ of exact exchange, in one snapshot of PET-MAD's zero-point and 300 K vibrations. The channel's edges are HSE06's at r²SCAN's lattice, with the valence edge raised as spin–orbit coupling raises r²SCAN's. The code is our DFT code, but for the channel's lattice and spin–orbit shift and the glass's ε∞, which are VASP's.", "check_against_measurements": {"summary": "This method failed its check, against internal photoemission from one group on 12 channels and photoemission from seven groups on silicon. Between channels, a change in the insulator's conduction edge over the channel's valence edge was 0.68 eV off (root mean square), where 0.5 was allowed and predicting no change gives 0.70. A change of insulator was 0.69 eV off for electrons, against 0.64, and 0.87 for holes, against 0.92. Without silica, both were about twice as far off as predicting no change. Against internal photoemission, the conduction edges of insulators other than silica lay 0.5 eV too low on silicon, on average, and 0.5 eV too high on germanium. Barriers for holes were 0.7 eV too high on average, and Al₂O₃'s and HfO₂'s on silicon 0.9 to 2.3 eV too high. Nine of the alloy channels weren't compared, SiGe among them. The channel's gap, which the barrier for electrons subtracts, is unchecked, as are the density, the permittivity and the bonds.", "properties": {}}, "caveats": ["The potential feels no long-range field, and it sets where the ions near the interface end up, and so the interface's dipole. Melting eight pairs again in r²SCAN moved their mean barriers by up to 0.7 eV, and the standard errors leave that out.", "A stack has a gap if r²SCAN gives it over 0.3 eV at its one k-point. The others are averaged in, and the mean is unsound if they are the majority.", "By our own rule, a cell is partly crystallised if its cations' strongest Bragg peak is over half a perfect crystal's. Glassy ones have 0.15 to 0.4 of it, and some lie between.", "The hybrid's gaps of these glasses can miss those of real films by about 2 eV either way. Silica's is 9.9 eV against a measured 8.9 (Afanas'ev and Stesmans, 2000)."], "this_stack": {"electron_barrier_ev": 2.858, "hole_barrier_ev": 2.585, "r2scan_gap_at_one_k_point_ev": 1.297}, "mean_of_all_stacks": {"electron_barrier_ev": 2.494, "hole_barrier_ev": 2.949, "percent_with_a_gap": 100.0}, "partly_crystallised": false, "strongest_bragg_peak_of_the_cations": 0.228, "mean_atom_of_the_channel_faces": {"bonds_to_insulator_anions": 2.562, "bonds_to_insulator_cations": 0.0, "bonds_along_the_face": 0.0, "share_with_under_four_bonds": 0.0}, "largest_force_left_ev_angstrom": 0.114, "quench_ps": 13.8, "structure_from_learned_potential": {"lattice_angstrom": [[12.219, 0.0, 0.0], [0.0, 12.219, 0.0], [0.0, 0.0, 33.785]], "sites_fractional": [["In", 0.9908, 0.03, 0.4541], ["In", 0.2985, 0.2807, 0.4438], ["In", 0.0484, 0.4953, 0.4552], ["In", 0.2628, 0.7666, 0.4587], ["In", 0.5144, 0.9785, 0.4652], ["In", 0.7113, 0.2108, 0.4562], ["In", 0.4995, 0.5156, 0.4321], ["In", 0.741, 0.7171, 0.4394], ["As", 0.1365, 0.3681, 0.4021], ["As", 0.3902, 0.11, 0.4086], ["As", 0.1232, 0.8866, 0.4147], ["As", 0.3595, 0.646, 0.4002], ["As", 0.6283, 0.3649, 0.4066], ["As", 0.8637, 0.1358, 0.4058], ["As", 0.6271, 0.873, 0.4057], ["As", 0.8974, 0.6043, 0.4085], ["In", 0.9968, 0.2486, 0.3607], ["In", 0.2514, 0.0023, 0.3637], ["In", 0.0054, 0.7544, 0.3642], ["In", 0.2506, 0.5028, 0.3587], ["In", 0.4973, 0.2439, 0.361], ["In", 0.7504, 0.9997, 0.3615], ["In", 0.5036, 0.7568, 0.3594], ["In", 0.7539, 0.4952, 0.3618], ["As", 0.125, 0.125, 0.3165], ["As", 0.375, 0.375, 0.3165], ["As", 0.125, 0.625, 0.3165], ["As", 0.375, 0.875, 0.3165], ["As", 0.625, 0.125, 0.3165], ["As", 0.875, 0.375, 0.3165], ["As", 0.625, 0.625, 0.3165], ["As", 0.875, 0.875, 0.3165], ["In", 0.0, 0.0, 0.2712], ["In", 0.25, 0.25, 0.2712], ["In", 0.0, 0.5, 0.2712], ["In", 0.25, 0.75, 0.2712], ["In", 0.5, 0.0, 0.2712], ["In", 0.75, 0.25, 0.2712], ["In", 0.5, 0.5, 0.2712], ["In", 0.75, 0.75, 0.2712], ["As", 0.125, 0.375, 0.226], ["As", 0.375, 0.125, 0.226], ["As", 0.125, 0.875, 0.226], ["As", 0.375, 0.625, 0.226], ["As", 0.625, 0.375, 0.226], ["As", 0.875, 0.125, 0.226], ["As", 0.625, 0.875, 0.226], ["As", 0.875, 0.625, 0.226], ["In", 0.0, 0.25, 0.1808], ["In", 0.25, 0.0, 0.1808], ["In", 0.0, 0.75, 0.1808], ["In", 0.25, 0.5, 0.1808], ["In", 0.5, 0.25, 0.1808], ["In", 0.75, 0.0, 0.1808], ["In", 0.5, 0.75, 0.1808], ["In", 0.75, 0.5, 0.1808], ["As", 0.125, 0.125, 0.1356], ["As", 0.375, 0.375, 0.1356], ["As", 0.125, 0.625, 0.1356], ["As", 0.375, 0.875, 0.1356], ["As", 0.625, 0.125, 0.1356], ["As", 0.875, 0.375, 0.1356], ["As", 0.625, 0.625, 0.1356], ["As", 0.875, 0.875, 0.1356], ["In", 0.9942, 0.0087, 0.0892], ["In", 0.2475, 0.2504, 0.0918], ["In", 0.0015, 0.5, 0.0915], ["In", 0.248, 0.7511, 0.0894], ["In", 0.4965, 0.0022, 0.0903], ["In", 0.7435, 0.255, 0.0916], ["In", 0.4985, 0.5033, 0.0896], ["In", 0.7415, 0.7593, 0.0921], ["As", 0.1285, 0.3786, 0.0466], ["As", 0.3621, 0.1227, 0.0441], ["As", 0.1187, 0.8756, 0.0446], ["As", 0.37, 0.6255, 0.043], ["As", 0.6289, 0.382, 0.0435], ["As", 0.8685, 0.1414, 0.0464], ["As", 0.6312, 0.8934, 0.045], ["As", 0.8675, 0.6257, 0.0526], ["In", 0.9968, 0.2691, 0.0012], ["In", 0.2114, 0.0255, 0.9997], ["In", 0.9668, 0.7645, 0.007], ["In", 0.2399, 0.5019, 0.997], ["In", 0.4724, 0.2746, 0.0087], ["In", 0.7632, 0.0127, 0.9964], ["In", 0.528, 0.7362, 0.0107], ["In", 0.7651, 0.5074, 0.9998], ["Ta", 0.764, 0.8993, 0.5209], ["O", 0.3734, 0.3137, 0.8835], ["Ta", 0.2008, 0.7669, 0.8265], ["O", 0.6597, 0.645, 0.9893], ["O", 0.6087, 0.9724, 0.9075], ["Ta", 0.2575, 0.0097, 0.8886], ["O", 0.9855, 0.6728, 0.5161], ["O", 0.3302, 0.5099, 0.9081], ["O", 0.3372, 0.906, 0.7027], ["Ta", 0.694, 0.8661, 0.6967], ["O", 0.7649, 0.9608, 0.6593], ["Ta", 0.4946, 0.281, 0.849], ["Ta", 0.5432, 0.1072, 0.9305], ["O", 0.9978, 0.9213, 0.9234], ["Ta", 0.23, 0.265, 0.832], ["O", 0.8333, 0.5427, 0.8557], ["O", 0.0964, 0.1616, 0.7167], ["O", 0.7209, 0.7612, 0.9177], ["O", 0.2035, 0.7829, 0.5176], ["O", 0.4035, 0.6112, 0.5106], ["Ta", 0.9754, 0.2802, 0.8839], ["O", 0.5521, 0.9064, 0.6923], ["O", 0.4052, 0.039, 0.8903], ["O", 0.0361, 0.5178, 0.8101], ["O", 0.8418, 0.4013, 0.7722], ["O", 0.3274, 0.104, 0.7385], ["Ta", 0.183, 0.0757, 0.7503], ["O", 0.612, 0.8602, 0.5045], ["O", 0.4039, 0.2339, 0.4911], ["Ta", 0.2482, 0.7943, 0.7217], ["Ta", 0.1236, 0.6493, 0.6416], ["O", 0.5786, 0.6945, 0.5564], ["O", 0.3477, 0.689, 0.704], ["O", 0.4005, 0.0097, 0.5109], ["O", 0.4045, 0.1055, 0.6653], ["O", 0.4848, 0.2501, 0.9468], ["O", 0.1584, 0.9251, 0.7458], ["O", 0.3724, 0.225, 0.8168], ["O", 0.2701, 0.6834, 0.6343], ["O", 0.1555, 0.4984, 0.6355], ["Ta", 0.9974, 0.2658, 0.6921], ["O", 0.8722, 0.2135, 0.706], ["Ta", 0.9967, 0.388, 0.7849], ["O", 0.746, 0.4943, 0.6604], ["O", 0.4602, 0.9949, 0.9588], ["O", 0.8451, 0.8647, 0.9772], ["O", 0.9312, 0.3739, 0.646], ["O", 0.1194, 0.3456, 0.8752], ["Ta", 0.4607, 0.8791, 0.9172], ["O", 0.1982, 0.3575, 0.4946], ["Ta", 0.019, 0.5546, 0.9494], ["Ta", 0.726, 0.4475, 0.8809], ["Ta", 0.8633, 0.513, 0.6251], ["O", 0.5464, 0.3272, 0.6481], ["Ta", 0.7031, 0.0182, 0.6118], ["O", 0.0247, 0.1953, 0.6384], ["O", 0.5706, 0.1707, 0.8757], ["O", 0.3233, 0.2926, 0.6265], ["O", 0.5164, 0.5277, 0.9452], ["O", 0.2114, 0.9104, 0.8467], ["O", 0.6944, 0.212, 0.7749], ["O", 0.0169, 0.2483, 0.9405], ["O", 0.7392, 0.9707, 0.7397], ["O", 0.6464, 0.0748, 0.4788], ["O", 0.9534, 0.2494, 0.5532], ["O", 0.5733, 0.119, 0.7154], ["Ta", 0.458, 0.2071, 0.6308], ["Ta", 0.9515, 0.6284, 0.8411], ["Ta", 0.0024, 0.0752, 0.9371], ["O", 0.5888, 0.1088, 0.6234], ["Ta", 0.4363, 0.4082, 0.9271], ["O", 0.8698, 0.9468, 0.4867], ["O", 0.8095, 0.143, 0.6142], ["O", 0.8613, 0.0799, 0.9514], ["O", 0.7227, 0.3625, 0.8363], ["O", 0.9311, 0.5338, 0.5702], ["O", 0.1395, 0.3389, 0.574], ["Ta", 0.8522, 0.3983, 0.5318], ["O", 0.2133, 0.5501, 0.5577], ["O", 0.874, 0.6652, 0.7915], ["O", 0.9322, 0.4545, 0.977], ["O", 0.5154, 0.838, 0.8667], ["Ta", 0.0987, 0.2655, 0.5237], ["O", 0.7027, 0.7504, 0.7381], ["O", 0.8383, 0.8129, 0.5601], ["Ta", 0.3633, 0.1432, 0.5304], ["O", 0.0578, 0.098, 0.9919], ["O", 0.659, 0.0102, 0.8193], ["O", 0.3714, 0.4359, 0.4625], ["O", 0.7652, 0.6288, 0.595], ["O", 0.0864, 0.7146, 0.5916], ["O", 0.2138, 0.1486, 0.8714], ["Ta", 0.4464, 0.0218, 0.7142], ["Ta", 0.523, 0.7194, 0.5051], ["O", 0.4432, 0.1742, 0.5763], ["O", 0.3121, 0.8602, 0.9129], ["O", 0.1524, 0.4712, 0.9398], ["O", 0.9618, 0.6052, 0.6492], ["O", 0.6405, 0.8764, 0.6006], ["O", 0.7058, 0.7485, 0.6601], ["Ta", 0.5979, 0.4531, 0.6746], ["Ta", 0.6225, 0.721, 0.6124], ["O", 0.1741, 0.1237, 0.8008], ["Ta", 0.6311, 0.6381, 0.9309], ["Ta", 0.8696, 0.8284, 0.9194], ["O", 0.6358, 0.5822, 0.8787], ["O", 0.5695, 0.576, 0.6338], ["O", 0.5663, 0.3858, 0.8895], ["Ta", 0.1261, 0.6713, 0.5392], ["O", 0.9223, 0.744, 0.8755], ["Ta", 0.7255, 0.6776, 0.7854], ["O", 0.5945, 0.6361, 0.466], ["O", 0.9506, 0.2963, 0.8283], ["O", 0.5424, 0.3548, 0.8037], ["Ta", 0.3034, 0.4895, 0.5103], ["Ta", 0.4128, 0.6271, 0.6551], ["O", 0.2116, 0.1581, 0.5376], ["Ta", 0.6634, 0.9045, 0.8577], ["O", 0.1855, 0.0308, 0.9376], ["O", 0.9898, 0.399, 0.5027], ["O", 0.1024, 0.6208, 0.9896], ["O", 0.1381, 0.3186, 0.7907], ["O", 0.7368, 0.5133, 0.9379], ["O", 0.6431, 0.3947, 0.7235], ["O", 0.3692, 0.508, 0.623], ["O", 0.7694, 0.3046, 0.5029], ["O", 0.4775, 0.5274, 0.6957], ["O", 0.6879, 0.7749, 0.8257], ["Ta", 0.689, 0.3712, 0.7781], ["O", 0.9806, 0.1273, 0.8823], ["O", 0.9366, 0.6907, 0.9482], ["Ta", 0.2575, 0.4148, 0.6009], ["O", 0.7842, 0.5294, 0.5157], ["O", 0.745, 0.0166, 0.5564], ["O", 0.6651, 0.5404, 0.7847], ["O", 0.1304, 0.735, 0.6907], ["O", 0.51, 0.7538, 0.9466], ["O", 0.0407, 0.5614, 0.8885], ["O", 0.4801, 0.7537, 0.6326], ["O", 0.2271, 0.6476, 0.8592], ["O", 0.7765, 0.7357, 0.4989], ["O", 0.3501, 0.4001, 0.5519], ["Ta", 0.8454, 0.6586, 0.5438], ["Ta", 0.1982, 0.4965, 0.8793], ["O", 0.0523, 0.1638, 0.4854], ["O", 0.8094, 0.3738, 0.5869], ["O", 0.503, 0.9939, 0.7664], ["O", 0.8034, 0.9248, 0.8806], ["O", 0.1764, 0.5835, 0.4851], ["O", 0.6468, 0.1172, 0.9692], ["O", 0.2626, 0.4293, 0.8362], ["O", 0.267, 0.7524, 0.7768], ["Ta", 0.9117, 0.2489, 0.6074], ["O", 0.0595, 0.7428, 0.817], ["Ta", 0.6438, 0.0696, 0.7634], ["O", 0.4231, 0.8114, 0.4763], ["O", 0.0237, 0.3833, 0.7284], ["O", 0.364, 0.3897, 0.9787], ["O", 0.8485, 0.3548, 0.9006]]}, "structure_after_r2scan": {"lattice_angstrom": [[12.219, 0.0, 0.0], [0.0, 12.219, 0.0], [0.0, 0.0, 33.785]], "sites_fractional": [["In", 0.9882, 0.0228, 0.4541], ["In", 0.299, 0.275, 0.4433], ["In", 0.0474, 0.4943, 0.4569], ["In", 0.2648, 0.7585, 0.46], ["In", 0.5156, 0.969, 0.4658], ["In", 0.7081, 0.208, 0.4559], ["In", 0.4992, 0.5126, 0.4316], ["In", 0.7431, 0.7131, 0.4406], ["As", 0.1352, 0.3666, 0.4033], ["As", 0.3914, 0.1046, 0.4087], ["As", 0.125, 0.8823, 0.4158], ["As", 0.3595, 0.6437, 0.4002], ["As", 0.6286, 0.3632, 0.4062], ["As", 0.8632, 0.1336, 0.4063], ["As", 0.6297, 0.8692, 0.4066], ["As", 0.8989, 0.6026, 0.4089], ["In", 0.9968, 0.2484, 0.3613], ["In", 0.2501, 0.001, 0.3639], ["In", 0.0053, 0.754, 0.3647], ["In", 0.2481, 0.5001, 0.3592], ["In", 0.4952, 0.2419, 0.3613], ["In", 0.7498, 0.9986, 0.3618], ["In", 0.5035, 0.7565, 0.3598], ["In", 0.754, 0.4952, 0.3621], ["As", 0.125, 0.125, 0.3165], ["As", 0.375, 0.375, 0.3165], ["As", 0.125, 0.625, 0.3165], ["As", 0.375, 0.875, 0.3165], ["As", 0.625, 0.125, 0.3165], ["As", 0.875, 0.375, 0.3165], ["As", 0.625, 0.625, 0.3165], ["As", 0.875, 0.875, 0.3165], ["In", 0.0, 0.0, 0.2712], ["In", 0.25, 0.25, 0.2712], ["In", 0.0, 0.5, 0.2712], ["In", 0.25, 0.75, 0.2712], ["In", 0.5, 0.0, 0.2712], ["In", 0.75, 0.25, 0.2712], ["In", 0.5, 0.5, 0.2712], ["In", 0.75, 0.75, 0.2712], ["As", 0.125, 0.375, 0.226], ["As", 0.375, 0.125, 0.226], ["As", 0.125, 0.875, 0.226], ["As", 0.375, 0.625, 0.226], ["As", 0.625, 0.375, 0.226], ["As", 0.875, 0.125, 0.226], ["As", 0.625, 0.875, 0.226], ["As", 0.875, 0.625, 0.226], ["In", 0.0, 0.25, 0.1808], ["In", 0.25, 0.0, 0.1808], ["In", 0.0, 0.75, 0.1808], ["In", 0.25, 0.5, 0.1808], ["In", 0.5, 0.25, 0.1808], ["In", 0.75, 0.0, 0.1808], ["In", 0.5, 0.75, 0.1808], ["In", 0.75, 0.5, 0.1808], ["As", 0.125, 0.125, 0.1356], ["As", 0.375, 0.375, 0.1356], ["As", 0.125, 0.625, 0.1356], ["As", 0.375, 0.875, 0.1356], ["As", 0.625, 0.125, 0.1356], ["As", 0.875, 0.375, 0.1356], ["As", 0.625, 0.625, 0.1356], ["As", 0.875, 0.875, 0.1356], ["In", 0.997, 0.0062, 0.0889], ["In", 0.2472, 0.2503, 0.0914], ["In", 0.0024, 0.4991, 0.0914], ["In", 0.2486, 0.7503, 0.0893], ["In", 0.4992, 0.0003, 0.0903], ["In", 0.7448, 0.2534, 0.0912], ["In", 0.4987, 0.5024, 0.0895], ["In", 0.7443, 0.7565, 0.0918], ["As", 0.129, 0.3785, 0.0461], ["As", 0.363, 0.1194, 0.0449], ["As", 0.1203, 0.8733, 0.0434], ["As", 0.3698, 0.6234, 0.0425], ["As", 0.6304, 0.3817, 0.0433], ["As", 0.8708, 0.1381, 0.0464], ["As", 0.6335, 0.89, 0.0449], ["As", 0.8694, 0.6234, 0.0519], ["In", 0.9997, 0.2642, 0.0008], ["In", 0.2183, 0.021, 0.9988], ["In", 0.9738, 0.7552, 0.0049], ["In", 0.2399, 0.5009, 0.9959], ["In", 0.4724, 0.2723, 0.0103], ["In", 0.7706, 0.0027, 0.9969], ["In", 0.5313, 0.7311, 0.0111], ["In", 0.7675, 0.5049, 0.9989], ["Ta", 0.7694, 0.8854, 0.5225], ["O", 0.3776, 0.3037, 0.8861], ["Ta", 0.2046, 0.755, 0.8244], ["O", 0.664, 0.6437, 0.9882], ["O", 0.6076, 0.9644, 0.9078], ["Ta", 0.2568, 0.9973, 0.8872], ["O", 0.9901, 0.6545, 0.5159], ["O", 0.334, 0.5009, 0.9073], ["O", 0.3387, 0.893, 0.7023], ["Ta", 0.6939, 0.8574, 0.6978], ["O", 0.7669, 0.9498, 0.6598], ["Ta", 0.496, 0.2724, 0.8508], ["Ta", 0.5479, 0.1002, 0.9322], ["O", 0.0015, 0.9142, 0.9227], ["Ta", 0.2299, 0.2535, 0.8326], ["O", 0.8325, 0.5404, 0.8554], ["O", 0.084, 0.14, 0.7199], ["O", 0.7195, 0.7595, 0.9141], ["O", 0.205, 0.7765, 0.5186], ["O", 0.4079, 0.6015, 0.5106], ["Ta", 0.9755, 0.2738, 0.8839], ["O", 0.5526, 0.8973, 0.6919], ["O", 0.404, 0.0251, 0.8875], ["O", 0.0342, 0.505, 0.8092], ["O", 0.8404, 0.3861, 0.772], ["O", 0.3207, 0.0931, 0.7358], ["Ta", 0.1803, 0.0593, 0.7515], ["O", 0.6174, 0.8527, 0.5049], ["O", 0.406, 0.2264, 0.4901], ["Ta", 0.2533, 0.7796, 0.722], ["Ta", 0.1272, 0.6367, 0.6421], ["O", 0.5827, 0.6839, 0.5566], ["O", 0.3541, 0.6768, 0.7031], ["O", 0.3984, 0.0008, 0.5101], ["O", 0.4054, 0.0939, 0.6641], ["O", 0.4928, 0.2451, 0.9491], ["O", 0.1637, 0.9072, 0.748], ["O", 0.3739, 0.2159, 0.8185], ["O", 0.2729, 0.6724, 0.6342], ["O", 0.1607, 0.4868, 0.636], ["Ta", 0.9944, 0.2483, 0.6929], ["O", 0.8647, 0.2038, 0.705], ["Ta", 0.9957, 0.3742, 0.7847], ["O", 0.7493, 0.4814, 0.6618], ["O", 0.4575, 0.993, 0.9588], ["O", 0.848, 0.854, 0.9755], ["O", 0.9359, 0.3621, 0.6467], ["O", 0.1195, 0.3385, 0.8751], ["Ta", 0.4592, 0.8736, 0.917], ["O", 0.1993, 0.3514, 0.4941], ["Ta", 0.0179, 0.5482, 0.9475], ["Ta", 0.7266, 0.4433, 0.8806], ["Ta", 0.8667, 0.5005, 0.6265], ["O", 0.5518, 0.313, 0.647], ["Ta", 0.7083, 0.0074, 0.612], ["O", 0.0263, 0.1828, 0.6393], ["O", 0.5727, 0.1625, 0.8774], ["O", 0.3267, 0.2833, 0.6266], ["O", 0.5171, 0.5254, 0.9457], ["O", 0.2137, 0.8983, 0.845], ["O", 0.687, 0.2004, 0.7775], ["O", 0.0199, 0.2434, 0.9399], ["O", 0.7359, 0.9619, 0.741], ["O", 0.6376, 0.077, 0.479], ["O", 0.9562, 0.2395, 0.5536], ["O", 0.5707, 0.1092, 0.7164], ["Ta", 0.4611, 0.1948, 0.6297], ["Ta", 0.9537, 0.6213, 0.8392], ["Ta", 0.0102, 0.0688, 0.9368], ["O", 0.5902, 0.0929, 0.6228], ["Ta", 0.4397, 0.4024, 0.9283], ["O", 0.8676, 0.9344, 0.486], ["O", 0.8113, 0.1336, 0.6152], ["O", 0.871, 0.0709, 0.9534], ["O", 0.7251, 0.3559, 0.8366], ["O", 0.9345, 0.5211, 0.5718], ["O", 0.1414, 0.3292, 0.574], ["Ta", 0.8537, 0.3872, 0.5326], ["O", 0.2152, 0.5411, 0.5572], ["O", 0.8745, 0.6553, 0.7899], ["O", 0.9332, 0.4491, 0.9764], ["O", 0.5161, 0.8235, 0.8683], ["Ta", 0.0998, 0.2582, 0.523], ["O", 0.6989, 0.7417, 0.7388], ["O", 0.8503, 0.8003, 0.5608], ["Ta", 0.3652, 0.1354, 0.5292], ["O", 0.0678, 0.0991, 0.9913], ["O", 0.6523, 0.9942, 0.8203], ["O", 0.374, 0.4295, 0.4618], ["O", 0.7696, 0.6181, 0.596], ["O", 0.0877, 0.7042, 0.5925], ["O", 0.2122, 0.1397, 0.8726], ["Ta", 0.444, 0.0122, 0.7138], ["Ta", 0.5264, 0.7106, 0.5056], ["O", 0.4457, 0.1647, 0.5754], ["O", 0.3103, 0.8515, 0.9135], ["O", 0.1554, 0.4685, 0.9392], ["O", 0.9656, 0.5923, 0.6504], ["O", 0.6506, 0.8629, 0.5994], ["O", 0.706, 0.7396, 0.6609], ["Ta", 0.6, 0.4384, 0.6746], ["Ta", 0.6271, 0.7096, 0.6128], ["O", 0.1792, 0.1099, 0.8017], ["Ta", 0.6307, 0.6356, 0.93], ["Ta", 0.8728, 0.8231, 0.9174], ["O", 0.6336, 0.5761, 0.8784], ["O", 0.5747, 0.5645, 0.6347], ["O", 0.5697, 0.3785, 0.8907], ["Ta", 0.1294, 0.6635, 0.5402], ["O", 0.9282, 0.7398, 0.8732], ["Ta", 0.7252, 0.667, 0.7855], ["O", 0.5966, 0.63, 0.4655], ["O", 0.9502, 0.2834, 0.8281], ["O", 0.5415, 0.3493, 0.8056], ["Ta", 0.3054, 0.4814, 0.5095], ["Ta", 0.4167, 0.6147, 0.6541], ["O", 0.2136, 0.1517, 0.5359], ["Ta", 0.6647, 0.8904, 0.8592], ["O", 0.1872, 0.0204, 0.9371], ["O", 0.9911, 0.3909, 0.5033], ["O", 0.101, 0.6197, 0.9873], ["O", 0.1378, 0.305, 0.7912], ["O", 0.7379, 0.5124, 0.9371], ["O", 0.6413, 0.3814, 0.724], ["O", 0.3732, 0.4997, 0.6204], ["O", 0.77, 0.2959, 0.5034], ["O", 0.4763, 0.5097, 0.6943], ["O", 0.6904, 0.7625, 0.8265], ["Ta", 0.687, 0.3612, 0.7789], ["O", 0.9798, 0.1205, 0.8829], ["O", 0.9347, 0.6819, 0.9456], ["Ta", 0.2608, 0.403, 0.6003], ["O", 0.7863, 0.5189, 0.5172], ["O", 0.7545, 0.0058, 0.5569], ["O", 0.6666, 0.529, 0.7844], ["O", 0.135, 0.7189, 0.6918], ["O", 0.5113, 0.751, 0.9477], ["O", 0.0411, 0.5522, 0.887], ["O", 0.4831, 0.7421, 0.6314], ["O", 0.2289, 0.6376, 0.8583], ["O", 0.7789, 0.7233, 0.5006], ["O", 0.3506, 0.3904, 0.5513], ["Ta", 0.8506, 0.6461, 0.5452], ["Ta", 0.2015, 0.4883, 0.8789], ["O", 0.0504, 0.1571, 0.4852], ["O", 0.8111, 0.3622, 0.5881], ["O", 0.4956, 0.9843, 0.7665], ["O", 0.8067, 0.9213, 0.8797], ["O", 0.1821, 0.5785, 0.4848], ["O", 0.6543, 0.1073, 0.9693], ["O", 0.2657, 0.4167, 0.8366], ["O", 0.278, 0.735, 0.7764], ["Ta", 0.9144, 0.2385, 0.6078], ["O", 0.064, 0.7294, 0.8136], ["Ta", 0.6386, 0.0579, 0.7649], ["O", 0.4256, 0.8026, 0.4775], ["O", 0.024, 0.3668, 0.7283], ["O", 0.3649, 0.3853, 0.9794], ["O", 0.8506, 0.3522, 0.9007]]}, "definitions": "The barrier for holes is the channel's valence edge less the insulator's, and that for electrons is the insulator's conduction edge less the channel's. By our own rule, the glass's valence edge passes over one filled level for every 20 anions, which in oxides usually puts it 0.2 to 0.7 eV under the highest, and with nitrogen can put it further. Its conduction edge passes over up to as many empty levels that are spread over fewer than ten atoms.", "run_times": ["r²SCAN and HSE06 on the channel's crystal in our DFT code (8 atoms): 52 s on 16 vCPUs (AMD EPYC).", "melt, quench and vibrations of the glass with PET-MAD, 6 runs (98 atoms): 900 to 1,981 s each on 4 vCPUs (AMD EPYC, Intel Xeon).", "r²SCAN relaxation of the glass in our DFT code, 6 runs (98 atoms): 135 to 507 s each on 16 vCPUs (AMD EPYC, Intel Xeon).", "levels of the glass in our DFT code, once with HSE06 and twice with dielectric-dependent PBE0, 6 runs (98 atoms): 205 to 414 s each on 16 vCPUs (AMD EPYC).", "melt and quench of the insulator on the channel with PET-MAD, 10 runs (247 atoms): 694 to 2,693 s each on 16 vCPUs (AMD EPYC, Intel Xeon).", "r²SCAN relaxation of the stack in our DFT code, 10 runs (247 atoms): 261 to 708 s each on 16 vCPUs (AMD EPYC, Intel Xeon)."]}